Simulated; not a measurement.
{"formula": "CsBaB3O6", "space_group": "P321", "property": "relaxed structure and formation energy", "method": {"name": "r²SCAN", "program": "dft", "known_error": "On oxides and halides in our tests, it missed measured formation enthalpies by 0.07 eV per atom and volumes by 1% on average. Its competing phases and elements may have used any of our builds. Put on one zero, their energies agreed within 0.13 meV per atom in nine of ten, but about one magnetic run in fifty ended in another state."}, "notes": ["A learned potential took the relaxation's first steps, and DFT finished it. No distortion of lower symmetry was looked for, except any that an order of spins or orbitals brings, so the crystal may be unstable against one.", "The hull is built from a list of measured and predicted phases of these elements, in the same method. Most of those were relaxed by a learned potential and then loosely by DFT, which in a few left the potential's cell as it was.", "A label such as Cs1 counts that element's sites, in the structure's order.", "The formation energy is relative to bcc Cs, bcc Ba, α-rhombohedral B and O₂ molecules.", "Our list of phases has no other structure of this formula, so none was compared.", "The gap in r²SCAN is typically 20 to 30% too narrow, by our tests."], "values": {"formation_energy_eV_per_atom": -2.727, "energy_above_hull_meV_per_atom": 3, "cohesive_energy_eV_per_atom": 6.21, "band_gap_eV": 4.54, "gap_is_direct": true, "least_direct_gap_eV": 4.54, "density_g_per_cm3": 3.88, "volume_Å3_per_atom": 15.5, "magnetic_order": "none", "dimensions_of_bonding": 3, "is_polar": false, "nearest_neighbours_Å": {"B–O": 1.32, "Ba–O": 2.71, "Cs–O": 3.09}, "neighbours": {"Cs1": "8 O at 3.09 to 3.32 Å [4 more O at 3.97 to 4.01 Å]", "Cs2": "10 O at 3.12 to 3.53 Å [2 more O at 4.23 Å]", "Ba1": "8 O at 2.71 to 2.95 Å", "Ba2": "10 O (6 at 2.72 to 2.81 and 4 at 3.20 to 3.21 Å)", "B1, B2 and B3": "3 O at 1.32 to 1.42 Å", "O1, O5 and O6": "2 B at 1.40 to 1.42 Å (123 to 124° apart), 1 Ba at 2.95 to 3.21 Å and 1 Cs at 3.30 to 3.53 Å", "O2, O3 and O4": "1 B at 1.32 Å, 2 Ba at 2.71 to 2.85 Å and 2 Cs at 3.09 to 3.32 Å"}, "shortest_distances_of_other_pairs_Å": {"Ba–B": 3.24, "Cs–B": 3.6, "Cs–Ba": 3.75}, "lowest_mixture_of_other_formulas": [{"formula": "BaB2O4", "space_group": "P2_1/c", "share_of_atoms": 0.636, "formation_energy_eV_per_atom": -2.903, "structure_is_from": "our own calculations"}, {"formula": "CsBO2", "space_group": "R-3c", "share_of_atoms": 0.364, "formation_energy_eV_per_atom": -2.429, "structure_is_from": "the Materials Project"}], "energy_above_that_mixture_meV_per_atom": 3}, "structure": {"cell": {"a": 12.556, "c": 7.495}, "sites": [["Cs", "3e", 0.3034, 0, 0], ["Cs", "3e", 0.635, 0, 0], ["Ba", "3f", 0.2962, 0, 0.5], ["Ba", "3f", 0.6311, 0, 0.5], ["B", "6g", 0.0417, 0.9124, 0.7143], ["B", "6g", 0.2048, 0.5791, 0.7112], ["B", "6g", 0.2666, 0.5353, 0.2902], ["O", "6g", 0.0407, 0.1245, 0.2817], ["O", "6g", 0.0853, 0.5009, 0.7041], ["O", "6g", 0.0854, 0.8367, 0.7043], ["O", "6g", 0.208, 0.414, 0.2978], ["O", "6g", 0.2061, 0.6038, 0.2867], ["O", "6g", 0.2487, 0.7066, 0.7145]], "relaxed_in": "r²SCAN", "before_relaxation": {"source": "a calculated one from the Materials Project", "space_group": "P321", "cell": {"a": 12.699, "c": 7.65}, "sites": [["Cs", "3e", 0.3047, 0, 0], ["Cs", "3e", 0.6366, 0, 0], ["Ba", "3f", 0.2978, 0, 0.5], ["Ba", "3f", 0.6332, 0, 0.5], ["B", "6g", 0.0425, 0.9136, 0.7165], ["B", "6g", 0.2051, 0.5804, 0.7153], ["B", "6g", 0.2663, 0.536, 0.2856], ["O", "6g", 0.0416, 0.1244, 0.2788], ["O", "6g", 0.086, 0.5033, 0.7045], ["O", "6g", 0.0868, 0.8388, 0.7048], ["O", "6g", 0.2073, 0.4152, 0.2977], ["O", "6g", 0.2066, 0.6047, 0.2801], ["O", "6g", 0.2499, 0.7076, 0.7203]]}}, "notes_on_the_results": {"notes": ["Through its 8 O, Ba1 shares edges with 3 Ba and 2 B, and corners with 6 B. Through its 10 O, Ba2 shares edges with 3 Ba and 4 B, and corners with 6 B. Through its 3 O, each B shares an edge with 1 Ba, and corners with 2 Ba and 2 B (B–O–B 123 to 124°). That count leaves out Cs.", "The BaB₂O₄ in the mixture lies 8 meV per atom below a measured form, which is in space group R3c (COD 2015570).", "The relaxed crystal is itself among the listed phases, one from the Materials Project, and the Materials Project or the COD lists a sample in its space group.", "No moments survive from a start with parallel spins.", "The band gap is direct, at Γ."]}, "run_times": {"relaxation_and_ground_state": ["The learned potential PET-MAD, first guess at the structure, which DFT may not use (66 atoms): 19 s on 4 vCPUs (AMD EPYC).", "r²SCAN single point, 2 runs (66 atoms): 16 s (9 k-points, spin-polarised) and 23 s (36 k-points) on 16 vCPUs (AMD EPYC).", "r²SCAN relaxation (66 atoms, 9 k-points, 5 steps): 19 s on 16 vCPUs (AMD EPYC).", "r²SCAN single point with band energies, 2 runs (66 atoms, 9 k-points): 14 s (bands at 3 k-points) and 29 s (bands at 14 k-points) on 16 vCPUs (AMD EPYC).", "Together these used 28 vCPU-minutes."]}}